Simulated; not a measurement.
{"formula": "PtGe2", "space_group": "Pnnm", "property": "surface energy and work function", "of": {"face": "(0 1 0)", "termination": "Ge, with Pt at 0.79 Å beneath it as cut"}, "method": {"name": "r²SCAN on a slab", "program": "dft", "known_error": "In our r²SCAN tests, work functions were 0.2 eV too low on average and up to 0.7 (37 faces of 16 crystals), and five elements' mean surface energies within 21% of measurement; compounds' are untested."}, "notes": ["The surface stress is rough: in our test on one face of a metal, it went from 0.8 to 1.9 N/m with the mesh and the thickness.", "The cut breaks 11.7 Pt–Ge (2.52 Å) bonds per nm², for the two new faces together.", "The slab is bare and stoichiometric. A learned potential (PET-OMat) chose its cut and starting positions, from which r²SCAN relaxed it. A reconstruction may have been missed, and no other thickness was tried.", "The values leave out spin–orbit coupling."], "caution": "The crystal's structure or ground state is in some doubt; see the notes after the results.", "structure": {"cell": {"a": 5.768, "b": 6.227, "c": 2.958}, "sites": [["Pt", "2a", 0, 0, 0], ["Ge", "4g", 0.1679, 0.3731, 0]], "relaxed_in": "r²SCAN", "starting_structure": "a measured one from the Crystallography Open Database", "slab": {"atoms": 18, "thickness_A": 18.7, "surface_cell": {"a": 2.96, "b": 5.77, "gamma": 90.0}}}, "values": {"surface_energy_J_per_m2": 1.18, "work_function_eV": 4.65, "tensile_surface_stress_averaged_over_directions_N_per_m": -1.4, "outer_atoms_move_out_from_slab_middle_A": {"Ge": -0.1}}, "ground_state": {"method": "r²SCAN", "program": "dft", "energy_above_hull_meV_per_atom": 16, "magnetic_order": "none"}, "notes_on_the_results": {"notes": ["The remaining notes are on the crystal's structure and ground state.", "Learned potentials relaxed some other structures of this formula and put them higher, and DFT didn't calculate them, so one may still be lower."]}, "run_times": {"this_property": ["The learned potential PET-OMat, first guess at the structure, which DFT may not use (6 atoms): 8 s on 4 vCPUs (Intel Xeon).", "The learned potential PET-OMat, screening and relaxations of candidate slabs, 3 runs (at most 112 atoms): from 20 s (1 face) to 2.2 min (14 faces) on 16 vCPUs (Intel Xeon), summing to 3.2 min.", "r²SCAN relaxation in a fixed cell, 3 runs (cell with vacuum): from 84 s (18 atoms, 91 k-points, 3 steps) to 1.9 min (30 atoms, 36 k-points, 4 steps) on 16 vCPUs (AMD EPYC), summing to 4.8 min.", "r²SCAN single point, 6 runs: from 8 s (6 atoms, 2,090 k-points) to 45 s (30 atoms, 81 k-points, cell with vacuum) on 16 vCPUs (AMD EPYC), summing to 2.9 min.", "Together these used 2.9 vCPU-hours.", "These runs were for 3 cuts of its faces together."]}}